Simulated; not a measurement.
{"formula": "Ba3Pt3Zn", "space_group": "Cmcm", "property": "electric field gradients and quadrupole couplings", "method": {"name": "r²SCAN", "program": "dft", "known_error": "These runs use's own PAW data, which differ from the ground state's."}, "notes": ["The gradients are for atoms at rest. Vzz is the tensor's principal value of largest size. A coupling is the size of eQVzz/h, for the isotope's tabulated quadrupole moment Q (Stone, IAEA, INDC(NDS)-0833, 2021). A site's number counts its element's sites in the structure's order.", "Spin–orbit coupling is left out, which can move the gradients at and beside Pt. In our tests it moved some heavy elements' by next to nothing, and Bi's in Bi₂Se₃ by over half."], "caution": "Some of these results are doubtful; see the notes after them.", "structure": {"cell": {"a": 4.489, "b": 11.458, "c": 14.803}, "sites": [["Ba", "4c", 0, -0.0042, 0.25], ["Ba", "8f", 0, 0.2758, 0.1059], ["Pt", "4c", 0, 0.6822, 0.25], ["Pt", "8f", 0, 0.4339, 0.5791], ["Zn", "4a", 0, 0, 0]], "relaxed_in": "r²SCAN", "starting_structure": "a guess, made by putting other elements into a known structure and scaling its cell"}, "values": {"sites": {"Ba1": {"Vzz_1e21_V_per_m2": 4.12, "asymmetry": 0.14, "isotope": "137Ba", "quadrupole_coupling_size_MHz": 23.5, "highest_NQR_line_MHz": 11.8}, "Ba2": {"Vzz_1e21_V_per_m2": 13.2, "asymmetry": 0.5, "isotope": "137Ba", "quadrupole_coupling_size_MHz": 75.3, "highest_NQR_line_MHz": 39.2}, "Pt1": {"Vzz_1e21_V_per_m2": -36.3, "asymmetry": 0.79, "Vzz_axis": "along c"}, "Pt2": {"Vzz_1e21_V_per_m2": 28.3, "asymmetry": 0.97}, "Zn": {"Vzz_1e21_V_per_m2": 9.25, "asymmetry": 0.84, "isotope": "67Zn", "quadrupole_coupling_size_MHz": 27.3, "highest_NQR_line_MHz": 7.4}}}, "ground_state": {"method": "r²SCAN", "program": "dft", "energy_above_hull_meV_per_atom": 54, "magnetic_order": "none"}, "notes_on_the_results": {"notes": ["By Löwdin's projections in the DFT code, Pt1's d orbitals hold 9.13 electrons, and dxy + dx²−y² − (dxz + dyz)/2 − dz² is +0.06, with z along the axis of Vzz; Pt2's d orbitals hold 9.20 electrons, and dxy + dx²−y² − (dxz + dyz)/2 − dz² is −0.05, with z along the axis of Vzz. These counts move charge from anions to cations, so they compare only between sites with like neighbours, and to about 0.03 electron. A positive imbalance makes Vzz more positive, but uneven p orbitals, which aren't counted, often outweigh it.", "The gradient at Pt1 and Pt2 is what is left of large parts that cancel.", "At Ba1, Ba2 and Zn, a coarser mesh of k-points may change the gradient by up to a quarter, or by 0.04 × 10²¹ V/m² where it is small.", "We haven't compared a gradient at Pt1 and Pt2 with measurement, so the known error doesn't cover it.", "Where the asymmetry is near 1, Vzz's sign and axis say little."]}, "run_times": {"this_property": ["r²SCAN single point with electric field gradients (14 atoms, 480 k-points): 2.0 min on 4 vCPUs (Intel Xeon).", "r²SCAN single point with electric field gradients on a coarser k-mesh as a check (14 atoms, 288 k-points): 38 s on 4 vCPUs (Intel Xeon).", "r²SCAN single point (14 atoms, 288 k-points): 37 s on 16 vCPUs (Intel Xeon).", "Together these used 21 vCPU-minutes."]}}